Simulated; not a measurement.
{"formula": "RbTaV2O8", "space_group": "Pnma", "property": "spin–orbit splittings at the band edges", "method": {"name": "r²SCAN with spin–orbit coupling", "program": "dft", "known_error": "In our tests on 11 semiconductors with no atom heavier than tellurium, r²SCAN's split-off energies were typically 5% under the measured ones (in Carrier and Wei, arXiv:cond-mat/0403409), while its gaps are usually too narrow, and its spin splittings have had only one test against measurement (Sakano et al., arXiv:1205.3005)."}, "notes": ["The bands, and so the gap, were made self-consistent with spin–orbit coupling, with no atom moved.", "The crystal has an inversion, which with time reversal keeps every level twofold, so no band's spins are split.", "Coordinates of k are in the reciprocal axes of the conventional cell.", "The remaining notes are on the crystal's structure and ground state.", "In a chromate or an alkali metal's vanadate, the gap in r²SCAN can be too wide, as four were by 15 to 23% in our tests."], "structure": {"cell": {"a": 14.904, "b": 5.595, "c": 9.088}, "sites": [["Rb", "4c", 0.1108, 0.25, 0.0562], ["Ta", "4c", 0.16, 0.25, 0.5033], ["V", "4c", 0.3362, 0.25, 0.2476], ["V", "4c", 0.4388, 0.25, 0.816], ["O", "4c", 0.0386, 0.25, 0.5866], ["O", "4c", 0.282, 0.25, 0.4193], ["O", "4c", 0.4427, 0.25, 0.2739], ["O", "4c", 0.4573, 0.25, 0.6405], ["O", "8d", 0.1241, 0.0035, 0.3601], ["O", "8d", 0.1957, 0.0014, 0.6469]], "relaxed_in": "r²SCAN", "starting_structure": "a calculated one from the Materials Project"}, "values": {"r²SCAN_gap_without_the_coupling_eV": 3.25, "r²SCAN_gap_with_the_coupling_eV": 3.24, "valence_top_at": "near k = (0, 0.25, 0.25)", "conduction_bottom_at": "near k = (0, 0.25, 0)", "valence_spin_splitting_meV": 0, "valence_spin_splitting_coefficient_α_eV_Å": 0, "conduction_spin_splitting_meV": 0, "conduction_spin_splitting_coefficient_α_eV_Å": 0}, "ground_state": {"method": "r²SCAN", "program": "dft", "energy_above_hull_meV_per_atom": 0, "magnetic_order": "none"}, "notes_on_the_results": {"notes": ["Without the coupling, neither edge is a threefold level that lies clear of the other bands, so no split-off energy is given."]}, "run_times": {"this_property": ["r²SCAN+SOC single point with band energies (48 atoms, 12 k-points, with a search for the band edges over many further k-points): 48 s on 16 vCPUs (Intel Xeon)."]}}